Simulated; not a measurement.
{"formula": "Fe5CoIr6", "space_group": "C2/m", "property": "Mössbauer parameters", "of": {"nucleus": "193Ir"}, "method": {"name": "r²SCAN", "program": "dft", "known_error": "These runs use the DFT code's usual PAW data, as the ground state did."}, "notes": ["The hyperfine field rests on the calculated magnetic order, leaves out its orbital and dipolar parts, which can be as large, and isn't given as a value. It has hardly been tested at this nucleus, and may be several times off.", "Spin–orbit coupling is left out, which can move the gradients at and beside Ir. In our tests it moved some heavy elements' by next to nothing, and Bi's in Bi₂Se₃ by over half.", "The gradients are those of the magnetic state, whose order, uneven filling of the orbitals or slight distortion can give a site a gradient or an asymmetry that the structure's symmetry forbids.", "The remaining notes are on the crystal's structure and ground state.", "r²SCAN puts the magnetic metals Cr, Fe and Co too low in energy beside many of their compounds, so one that has been made can seem unstable, most of all where that element is among its competing phases.", "r²SCAN can give a metal moments that are too large, or that the real one lacks, and can choose the wrong order."], "values": {"sites": {"Ir1": {"isomer_shift_mm_per_s": 0.45, "quadrupole_splitting_mm_per_s": 1.78, "Vzz_1e21_V_per_m2": 11.5, "asymmetry": 0.06, "Vzz_axis": "at 43° to its shortest bond (to Co)", "contact_hyperfine_field_T": null}, "Ir2": {"isomer_shift_mm_per_s": 0.49, "quadrupole_splitting_mm_per_s": 1.78, "Vzz_1e21_V_per_m2": 11.5, "asymmetry": 0.04, "Vzz_axis": "at 45° to its shortest bond (to Fe)", "contact_hyperfine_field_T": null}}, "mean_isomer_shift_mm_per_s": 0.48}, "structure": {"cell": {"a": 13.062, "b": 5.558, "c": 4.413, "beta": 97.33}, "sites": [["Fe", "2a", 0, 0, 0], ["Fe", "4i", 0.1671, 0, 0.6671], ["Fe", "4i", 0.333, 0, 0.3323], ["Co", "2b", 0, 0.5, 0], ["Ir", "4h", 0, 0.2503, 0.5], ["Ir", "8j", 0.1667, 0.2503, 0.1673]], "relaxed_in": "r²SCAN", "starting_structure": "a calculated one from the Alexandria database"}, "ground_state": {"method": "r²SCAN", "program": "dft", "energy_above_hull_meV_per_atom": 35, "magnetic_order": "ferrimagnetic"}, "notes_on_the_results": {"notes": ["The parameters are for atoms at rest. Velocities are for the γ ray of 73 keV. The splitting has the sign of eQVzz, for the ground level's tabulated quadrupole moment Q of +751 mb (Stone, IAEA, INDC(NDS)-0833, 2021). A site's number counts its element's sites in the structure's order.", "At Ir1 the calculation gives a contact hyperfine field of −24.5 T, counted as positive along the crystal's net spin moment.", "At Ir2 the calculation gives a contact hyperfine field of −15.3 T, counted as positive along the crystal's net spin moment.", "By Löwdin's projections in the DFT code, Ir1's d orbitals hold 8.09 electrons, and dxy + dx²−y² − (dxz + dyz)/2 − dz² is −0.09, with z along the axis of Vzz; Ir2's d orbitals hold 8.10 electrons, and dxy + dx²−y² − (dxz + dyz)/2 − dz² is −0.10, with z along the axis of Vzz. These counts move charge from anions to cations, so they compare only between sites with like neighbours, and to about 0.03 electron. A positive imbalance makes Vzz more positive, but uneven p orbitals, which aren't counted, often outweigh it.", "The isomer shift is against Ir metal, from the density at the nucleus by a straight line that is fitted to the measured shifts of 7 sites. So few sites make the known error itself unsure, and five of them are complex ions, which we calculated in salts of our own choice."]}, "run_times": {"this_property": ["r²SCAN single point with electric field gradients (12 atoms, 1,152 k-points, spin-polarised): 1.9 min on 16 vCPUs (Intel Xeon).", "r²SCAN single point with electric field gradients on a coarser k-mesh as a check (12 atoms, 540 k-points, spin-polarised): 42 s on 16 vCPUs (Intel Xeon).", "r²SCAN single point (12 atoms, 540 k-points, spin-polarised): 66 s on 16 vCPUs (AMD EPYC).", "Together these used 60 vCPU-minutes."]}}